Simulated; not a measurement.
{"material": "amorphous SiO₂/largely crystalline HfO₂ with an oxide layer of 75% Ac and 25% Gd", "family": "dipole layers between amorphous silica and largely crystalline hafnia", "design": {"dopant": "Gd", "codopant": "Ac", "share": 75}, "added_cations_1e14_per_cm2": {"Ac": 5.44, "Gd": 1.81}, "method": "Learned potentials made this structure. NEP89 quenched the two films, and PET-MAD relaxed them, and then, with every mass set to 25 u, melted the middle of the stack at 5000 K, held it at 3200 K for 4.5 ps, cooled it to 1400 K in 9 ps and then to 100 K, and relaxed it. r²SCAN in VASP at 420 eV (PAW, Γ point, dipole correction) then relaxed it for up to 12 steps, towards 0.12 eV/Å. Atoms tagged 0 stayed where the potentials put them, and those tagged 2 moved as one body. A threshold shift is the vacuum step of a blank, which is the same stack with a layer of HfO₂, less this stack's. The learned potential is poor for open 4f shells, so it melted Y in place of Gd, and only the DFT relaxation tells the two apart. There Gd is trivalent, with its 4f electrons held in the core, so their levels are left out of the gap. Our DFT code has no PAW file of Eu, Gd or Yb with 4f in the core, so VASP calculated these cells. The undoped ones are our DFT code's.", "check_against_measurements": "This method missed its check: for six elements, differences between mean shifts were 0.32 V off, where 0.25 was allowed and predicting no change gives 0.44. That supports a large change's direction, and not its size. The other quantities are unchecked. No measured shift was compared for Ac. Measured with Gd alone, in other stacks: about −0.35 V from a cap of unknown dose, though +0.11 V without the gate's silicon overlayer (Caraveo-Frescas et al., Applied Physics Letters, 2012).", "limits": "There is no silicon channel, gate metal or fixed charge, and the layer was put at the interface by hand. The potentials have no explicit long-range electrostatics. PET-MAD's energies favour large dipoles more than r²SCAN's do, so it probably exaggerates differences between layers. The slab's free faces can set its gap. The melt's height is fixed by an assumed volume for each oxide, which the added thickness mostly repeats.", "note": "This is one small glass. Its step scatters from glass to glass by 0.6 to 1.2 V, depending on the layer, so only the mean of many is a prediction. A state's shares are of its weight inside VASP's PAW spheres, and another division would give other shares.", "zero_of_the_shifts": "The blank only adds HfO₂ to HfO₂, which should shift nothing, yet its vacuum step lies 0.26 ± 0.05 V from that of the stack with no layer, for an unknown cause. So the zero of these shifts is unsure by about that much, and those from the blank were mostly more negative than the measured ones.", "threshold_shift_of_all_cells_V": {"mean": -0.62, "standard_error": 0.065, "cells": 128, "mean_from_the_stack_with_no_layer": -0.355}, "r2SCAN": {"vacuum_step_hafnia_less_silica_eV": -0.319, "slab_gap_eV": 4.008, "highest_filled_state_shares": {"O": 0.95, "Si": 0.0, "Hf": 0.05, "Gd": 0.0, "Ac": 0.0}, "lowest_empty_state_shares": {"O": 0.33, "Si": 0.06, "Hf": 0.17, "Gd": 0.05, "Ac": 0.4}, "threshold_shift_V": -1.306, "largest_force_left_eV_per_angstrom": 0.262, "dopants": {"Ac": {"effective_coordination_number": 5.56, "oxygen_bond_angstrom": 2.493, "share_of_its_oxygens_on_Si": 0.35, "share_of_its_oxygens_on_Hf": 0.65}, "Gd": {"effective_coordination_number": 6.25, "oxygen_bond_angstrom": 2.319, "share_of_its_oxygens_on_Si": 0.57, "share_of_its_oxygens_on_Hf": 0.5}}, "Si_O_Si_bridges": 42, "oxygens_on_one_Si": 12, "O_O_bonds": 0}, "structure_from_the_learned_potentials": {"cell_angstrom": [10.5, 10.5, 30.0], "elements": "O Si O O O O O O O O O O O Si Si Si O O Si Si O O O O Si Si O Si Si O Si O Si O O O O Si O Si Si O O O Si O O O O O Si O O O O O O O Si O Si O Si O O Si Si Si Si O O O O Hf O O O Hf O O O Hf O O Hf O O Hf Hf O O Hf O O O O Hf O O O O Hf Hf O Hf O Hf Hf O Hf O O O Hf O O Hf O O Hf O O O Hf Hf O Hf O O O O Hf Hf O O Hf O O O O O Hf O O O Gd O O O O Ac Ac O Ac Ac O Gd O O O O Ac Ac O", "tags": "10011000111011110011001000001110011011000111110101101001111000011100110012112122211122112221111112212122222121121222112122112111221221122111222111111111111111111111", "positions_angstrom": [[8.291, 10.108, 12.029], [8.002, 7.991, 6.365], [7.133, 3.147, 7.736], [7.676, 6.891, 9.903], [1.097, 4.846, 10.504], [8.863, 3.274, 5.828], [6.727, 7.056, 5.978], [1.797, 2.548, 8.815], [9.163, 7.694, 12.739], [1.984, 7.784, 16.024], [2.702, 6.63, 11.46], [3.029, 1.208, 6.901], [0.413, 9.613, 12.065], [6.592, 9.961, 12.138], [10.461, 4.166, 11.406], [3.242, 6.515, 13.032], [7.755, 9.486, 5.703], [6.931, 1.698, 5.479], [4.934, 4.656, 11.625], [3.103, 8.629, 15.217], [6.109, 5.636, 8.111], [7.339, 0.576, 7.839], [6.149, 0.966, 12.545], [2.779, 5.827, 8.716], [5.842, 5.8, 6.524], [6.678, 1.872, 8.606], [9.803, 2.257, 8.284], [6.895, 0.259, 6.28], [4.44, 9.136, 9.945], [0.958, 3.988, 15.777], [10.365, 3.726, 14.602], [10.271, 7.116, 8.496], [10.006, 3.238, 6.965], [1.808, 1.112, 12.188], [5.714, 3.408, 12.283], [5.298, 10.439, 6.283], [6.038, 5.318, 10.659], [6.832, 2.266, 11.823], [10.113, 4.796, 7.411], [2.876, 5.554, 7.117], [8.895, 7.682, 9.154], [6.954, 2.078, 10.197], [9.152, 4.991, 11.283], [5.755, 9.709, 10.744], [9.454, 8.91, 11.798], [10.373, 2.618, 10.769], [8.03, 8.326, 7.949], [3.63, 4.326, 10.763], [1.516, 6.285, 6.532], [6.284, 8.838, 13.223], [1.684, 10.381, 11.195], [4.183, 9.732, 8.448], [8.196, 2.572, 12.564], [0.881, 2.665, 6.316], [4.234, 6.1, 6.393], [9.438, 8.722, 10.212], [2.527, 5.545, 14.055], [3.02, 9.488, 10.758], [2.544, 5.47, 10.298], [3.01, 3.944, 6.923], [10.464, 6.344, 7.072], [6.355, 4.455, 5.708], [4.367, 0.51, 7.486], [0.336, 3.775, 12.976], [0.826, 0.384, 9.839], [6.152, 6.453, 9.502], [2.219, 2.569, 7.235], [7.271, 3.165, 6.123], [0.443, 1.905, 9.406], [4.964, 7.568, 9.69], [9.401, 7.14, 6.066], [5.075, 1.674, 8.389], [4.178, 4.666, 19.967], [9.22, 9.996, 24.093], [5.91, 9.829, 18.718], [0.484, 7.059, 20.686], [5.719, 8.532, 22.7], [9.254, 5.818, 20.36], [2.22, 0.755, 22.513], [2.22, 3.28, 22.702], [7.47, 0.789, 24.469], [7.407, 8.457, 19.208], [7.264, 4.648, 20.063], [3.942, 7.09, 20.832], [7.469, 7.414, 22.99], [3.968, 6.04, 24.461], [8.975, 7.032, 18.768], [8.414, 0.086, 16.901], [2.22, 9.997, 24.095], [3.971, 8.848, 24.521], [9.218, 0.75, 22.51], [5.715, 0.548, 20.373], [7.534, 1.902, 20.758], [9.321, 4.325, 18.711], [2.438, 9.903, 18.449], [7.624, 8.565, 16.925], [7.648, 2.92, 19.001], [3.97, 0.79, 24.465], [2.22, 8.53, 22.702], [7.031, 0.078, 15.39], [5.72, 6.006, 22.508], [3.775, 2.988, 18.955], [3.969, 2.165, 22.994], [9.219, 3.275, 22.705], [5.72, 4.749, 24.09], [7.466, 3.6, 24.52], [3.968, 7.416, 22.992], [0.44, 3.187, 19.386], [7.468, 8.848, 24.517], [6.362, 8.644, 15.27], [3.864, 1.919, 20.751], [0.471, 3.597, 24.52], [7.444, 9.848, 20.751], [5.72, 9.998, 24.093], [9.221, 8.527, 22.702], [0.467, 6.038, 24.47], [9.284, 0.408, 20.467], [5.889, 7.05, 18.778], [9.223, 5.999, 22.509], [2.234, 0.41, 20.344], [2.214, 6.004, 22.511], [3.97, 3.599, 24.519], [7.698, 1.984, 17.13], [2.202, 5.868, 20.304], [0.469, 7.41, 22.995], [7.501, 7.123, 20.876], [5.709, 5.899, 20.423], [0.5, 9.855, 20.367], [0.47, 8.846, 24.521], [7.469, 6.041, 24.461], [5.677, 2.156, 18.92], [2.219, 4.748, 24.093], [7.468, 2.162, 22.995], [1.998, 1.862, 18.833], [2.022, 4.363, 18.712], [0.47, 2.162, 22.994], [5.719, 3.282, 22.699], [4.014, 9.899, 20.572], [10.278, 10.309, 16.461], [0.45, 4.608, 20.747], [5.722, 0.756, 22.513], [9.22, 4.747, 24.093], [0.467, 0.787, 24.465], [0.491, 1.865, 20.933], [10.19, 2.089, 14.744], [10.094, 1.38, 12.712], [7.034, 6.829, 14.943], [4.745, 5.78, 12.793], [8.899, 9.788, 18.729], [2.438, 6.932, 18.612], [0.551, 8.498, 18.185], [1.655, 1.296, 16.282], [3.384, 7.993, 13.701], [2.73, 5.426, 16.402], [7.75, 5.879, 12.849], [6.259, 4.333, 16.757], [4.079, 8.495, 18.861], [9.067, 4.68, 14.77], [2.892, 10.214, 15.166], [4.538, 8.355, 16.063], [3.73, 2.846, 16.881], [8.018, 5.766, 16.769], [5.859, 2.368, 15.721], [9.435, 1.785, 18.941]]}, "structure_after_r2SCAN": {"cell_angstrom": [10.5, 10.5, 30.0], "elements": "O Si O O O O O O O O O O O Si Si Si O O Si Si O O O O Si Si O Si Si O Si O Si O O O O Si O Si Si O O O Si O O O O O Si O O O O O O O Si O Si O Si O O Si Si Si Si O O O O Hf O O O Hf O O O Hf O O Hf O O Hf Hf O O Hf O O O O Hf O O O O Hf Hf O Hf O Hf Hf O Hf O O O Hf O O Hf O O Hf O O O Hf Hf O Hf O O O O Hf Hf O O Hf O O O O O Hf O O O Gd O O O O Ac Ac O Ac Ac O Gd O O O O Ac Ac O", "tags": "10011000111011110011001000001110011011000111110101101001111000011100110012112122211122112221111112212122222121121222112122112111221221122111222111111111111111111111", "positions_angstrom": [[8.324, 10.067, 12.017], [8.002, 7.991, 6.365], [7.133, 3.147, 7.736], [7.662, 6.9, 9.907], [1.062, 4.832, 10.462], [8.863, 3.274, 5.828], [6.727, 7.056, 5.978], [1.797, 2.548, 8.815], [9.22, 7.65, 12.714], [1.901, 7.812, 15.803], [2.718, 6.634, 11.361], [3.029, 1.208, 6.901], [0.473, 9.572, 12.009], [6.632, 9.88, 12.101], [10.424, 4.134, 11.36], [3.227, 6.498, 12.936], [7.755, 9.486, 5.703], [6.931, 1.698, 5.479], [4.897, 4.578, 11.574], [3.095, 8.622, 15.092], [6.109, 5.636, 8.111], [7.339, 0.576, 7.839], [6.137, 0.876, 12.506], [2.779, 5.827, 8.716], [5.842, 5.8, 6.524], [6.678, 1.872, 8.606], [9.803, 2.257, 8.284], [6.895, 0.259, 6.28], [4.465, 9.116, 9.934], [0.832, 4.051, 15.725], [10.303, 3.731, 14.517], [10.271, 7.116, 8.496], [10.006, 3.238, 6.965], [1.847, 1.122, 12.103], [5.693, 3.344, 12.236], [5.298, 10.439, 6.283], [5.999, 5.262, 10.609], [6.811, 2.199, 11.811], [10.113, 4.796, 7.411], [2.876, 5.554, 7.117], [8.895, 7.682, 9.154], [6.954, 2.04, 10.183], [9.096, 4.922, 11.199], [5.814, 9.673, 10.681], [9.507, 8.875, 11.792], [10.375, 2.578, 10.74], [8.03, 8.326, 7.949], [3.585, 4.259, 10.723], [1.516, 6.285, 6.532], [6.355, 8.646, 13.076], [1.722, 10.362, 11.155], [4.183, 9.732, 8.448], [8.183, 2.503, 12.526], [0.881, 2.665, 6.316], [4.234, 6.1, 6.393], [9.437, 8.73, 10.195], [2.42, 5.533, 13.885], [3.06, 9.473, 10.743], [2.518, 5.43, 10.274], [3.01, 3.944, 6.923], [10.464, 6.344, 7.072], [6.355, 4.455, 5.708], [4.367, 0.51, 7.486], [0.329, 3.742, 12.911], [0.857, 0.345, 9.779], [6.146, 6.435, 9.509], [2.219, 2.569, 7.235], [7.271, 3.165, 6.123], [0.451, 1.872, 9.395], [4.961, 7.547, 9.667], [9.401, 7.14, 6.066], [5.075, 1.674, 8.389], [4.296, 4.602, 19.699], [9.256, 9.924, 23.8], [5.974, 9.736, 18.466], [0.549, 7.01, 20.444], [5.756, 8.461, 22.407], [9.271, 5.732, 20.123], [2.256, 0.684, 22.22], [2.257, 3.209, 22.408], [7.507, 0.718, 24.176], [7.458, 8.414, 18.992], [7.391, 4.596, 19.96], [3.995, 7.018, 20.558], [7.505, 7.342, 22.696], [4.005, 5.968, 24.168], [9.034, 7.029, 18.585], [8.438, -0.149, 16.54], [2.257, 9.926, 23.801], [4.007, 8.776, 24.228], [9.254, 0.678, 22.217], [5.765, 0.49, 20.09], [7.507, 1.843, 20.468], [9.376, 4.339, 18.473], [2.454, 9.902, 18.18], [7.652, 8.394, 16.636], [7.653, 2.925, 18.653], [4.007, 0.718, 24.171], [2.257, 8.459, 22.409], [6.903, -0.1, 15.165], [5.757, 5.935, 22.215], [3.83, 2.946, 18.744], [4.006, 2.093, 22.701], [9.256, 3.204, 22.412], [5.756, 4.678, 23.797], [7.503, 3.528, 24.226], [4.005, 7.345, 22.698], [0.475, 3.176, 19.159], [7.505, 8.776, 24.223], [6.258, 8.456, 15.138], [3.898, 1.88, 20.509], [0.508, 3.525, 24.226], [7.497, 9.8, 20.496], [5.757, 9.927, 23.8], [9.258, 8.455, 22.408], [0.504, 5.966, 24.176], [9.285, 0.421, 20.163], [5.995, 6.964, 18.511], [9.26, 5.928, 22.216], [2.256, 0.379, 20.059], [2.251, 5.933, 22.218], [4.007, 3.528, 24.226], [7.779, 1.644, 16.967], [2.234, 5.828, 20.069], [0.506, 7.339, 22.702], [7.527, 7.094, 20.626], [5.795, 5.818, 20.15], [0.509, 9.856, 20.073], [0.507, 8.775, 24.228], [7.506, 5.969, 24.168], [5.653, 1.988, 18.596], [2.256, 4.677, 23.8], [7.505, 2.091, 22.702], [2.048, 1.857, 18.586], [2.095, 4.332, 18.566], [0.507, 2.09, 22.7], [5.756, 3.21, 22.406], [4.038, 9.876, 20.284], [10.314, 10.167, 16.107], [0.461, 4.565, 20.532], [5.759, 0.684, 22.219], [9.256, 4.676, 23.8], [0.504, 0.716, 24.172], [0.549, 1.821, 20.666], [10.132, 2.097, 14.684], [10.098, 1.321, 12.684], [6.699, 6.565, 14.884], [4.706, 5.71, 12.725], [8.902, 9.778, 18.432], [2.448, 6.878, 18.369], [0.56, 8.443, 17.981], [1.669, 1.248, 16.131], [3.461, 7.964, 13.602], [2.705, 5.408, 16.25], [7.66, 5.903, 12.736], [6.742, 3.996, 17.118], [4.12, 8.436, 18.576], [8.974, 4.651, 14.572], [3.041, 10.219, 15.023], [4.468, 8.254, 16.014], [3.781, 2.946, 16.659], [8.146, 5.772, 16.639], [5.932, 2.184, 15.703], [9.474, 1.842, 18.733]]}, "run_times": ["melt and quench of 2 cells with the learned potential PET-MAD, 64 runs (164 atoms): 2,941 to 5,178 s each on 4 vCPUs (AMD EPYC, Intel Xeon).", "r²SCAN relaxation in VASP, 128 runs (164 atoms): 1,108 to 4,688 s each on 16 vCPUs (AMD EPYC, Intel Xeon).", "HSE06 single point in VASP, 4 runs (164 atoms): 1,620 to 2,258 s each on 16 vCPUs (AMD EPYC, Intel Xeon)."]}